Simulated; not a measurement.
{"title": "On ScF₃(100) at its fivefold site, Sn(acac)₂ hands one acac to one Sc atom, and leaves with one of the surface's halogen atoms", "sort": "barrier of a ligand exchange", "process": "A model of a step in thermal atomic layer etching. Materials and reagents are varied systematically, so this pair needn't be a known or workable etch.", "equation": "F* + Sn(acac)₂ → acac* + SnF(acac)", "notation": "A star marks what is bound to the surface. Each gas is the one written molecule, though some would condense or form dimers, as those of Al and Ga do strongly. acac is acetylacetonate.", "surface": "ScF₃(100) at its fivefold site. The reacting atom is one of the top Sc atoms, chosen for its low coordination. It starts with 5 F as neighbours, of which no F is terminal. Only paths that hand the ligand to that atom were searched.", "series": [{"series": "On fluorides and fluorinated surfaces, Sn(acac)₂ hands one acac to a metal atom, and leaves with one of the surface's halogen atoms", "what_changes": "the surface", "here": "ScF₃(100) at its fivefold site"}, {"series": "On ScF₃(100) at its fivefold site, a reagent hands one acac to one Sc atom, and leaves with one of the surface's halogen atoms", "what_changes": "the reagent", "here": "Sn(acac)₂"}], "method": {"slab": "The slab was cut from the crystal, at r²SCAN+rVV10's lattice, as a stoichiometric and nonpolar one whose ending the learned potential PET-MAD chose. Both its sides were relaxed in r²SCAN+rVV10 before its lowest atoms were held. For this record DFT relaxed all but the 35 held atoms of the slab's 120 (Sc₃₀F₉₀), in a periodic cell of 12.72 by 12.72 Å at 90° (1.62 nm²) that is 30 Å high.", "dft": "Plane-wave PAW DFT, with a cutoff of 570 eV (around which the plane waves fade out), the Γ point alone, Gaussian smearing of 0.02 eV and a dipole correction. Each gas is one molecule in a box, at the same cutoff. Structures were converged on r²SCAN+rVV10's own forces, to 0.03 eV/Å unless a doubt says otherwise, by our optimiser, in which a learned potential only chooses the next point. Each energy is then a single point with a search for lower electronic states, magnetic ones included. The values in HSE06-D3(BJ), rev-vdW-DF2, RPBE and ωB97M-V are such single points on r²SCAN+rVV10's structures, and not those methods' own minima or saddles. RPBE has no dispersion term, so can put a state that dispersion binds, as it does a large adsorbed molecule, far too high.", "search": "Paths were searched with the potential PET-MAD (PET-MAD-S 1.6, learned from r²SCAN without spin), with D3(BJ) added. From 64 choices of reacting atoms it relaxed 308 poses with the bonds half made, tried to climb from 62 of them to saddles, and drove the bonds from 30 other starts, and found 30 paths, repeats included. The choices were of these sorts: Sn goes to a bridging F of the same Sc atom; Sn goes to a terminal F that isn't bonded to that Sc atom. 3 of the lowest paths were then tried in the DFT run that was kept. The record gives one that runs downhill from the gas if there is one, and otherwise the lowest, preferring those without side reactions. Each saddle has a negative curvature in DFT, and was followed down on both sides. A lower path, or another reaction altogether, may exist. Any barrier between the gas and the path's start wasn't searched for in DFT. Where a path's products lie above its saddle, it was ranked mostly by their energy in the potential. The potential also searched for deeper bound states, from about 30 starts in which the ligand had already passed. In r²SCAN+rVV10, none had a rise to the products over 0.1 eV above the path's largest.", "zero_point_terms": "They are harmonic, from the vibrations of 15 atoms at and around the reacting bonds, with all the others held. None is given for a value whose free molecule isn't wholly among those atoms.", "warnings": "The optimiser's points go through the program's interface for dynamics, which can warn of a trajectory's energy whenever the search jumps to an unrelated structure. A real change of electronic state at a given structure shows against its single point, and is then listed as a doubt."}, "known_errors": ["This sort missed our check against the temperatures at which chlorosilanes begin to exchange Cl for F on fluoride powders, which tests only an order. Over 14 cases, the path's highest point over the free reagent in r²SCAN+rVV10 put 16 of 22 like pairs (73%) in the measured order, where the mark was 75% and chance gives 50%. No other reagent or sort of surface was tested. Si(CH₃)₄, which doesn't react, lay above SiCl₄ on 5 of the 5 fluorides that have both values, where the mark was 5 of 6. No single step's measured barrier was found.", "A search with twice the effort and another seed led DFT to a highest saddle or a product over 0.1 eV lower in 8 of 28 repeated cases (by up to 1.19 eV), and to another sort of outcome in 3. On bare oxides alone, it found a lower one in 4 of 7. A finer k-mesh changed 14 cases' energies by 0.003 eV on average (0.4% of their mean size), and by at most 0.01.", "Molecules and crystals passed our check of the changes between like cases, against measured or tabulated enthalpies, which include the vibrations that these energies lack. r²SCAN+rVV10's mean errors, with their shares of the enthalpies' mean size, were 0.17 eV (5%) for 19 sublimations of halides, 0.10 eV (9%) for 13 gaseous dimers and adducts, 0.31 eV (33%) for 9 gas reactions that each exchange two to four F for Cl (half of it from InF₃ alone) and 0.33 eV (35%) for 4 reactions that form gaseous acetylacetonates. In the first two groups its values mostly lie above the enthalpies. On r²SCAN+rVV10's structures the four shares were 4, 8, 50 and 52% in HSE06-D3(BJ); 11, 10, 39 and 46% in rev-vdW-DF2; 43, 42, 41 and 53% in RPBE; 4, 5, 35 and 24% in ωB97M-V.", "Energies are electronic ones, extrapolated to no smearing, with no zero-point, thermal or entropy terms and no spin–orbit coupling. They hold for this slab and coverage, and the slab's size wasn't varied for this case."], "doubts": ["Some of these results are doubtful; see the notes after them."], "reacting_bonds": {"site_and_mechanism": "Sn goes to a terminal F that isn't bonded to that Sc atom", "bonds_to_form": ["O136–Sc23", "Sn121–F115"], "bonds_to_break": ["Sn121–O136", "Sn121–O142"]}, "outcome": "One saddle was found on the path. The step's largest rise is from the path's end to the products apart.", "values": [{"quantity": "barrier, for a later part of the step", "definition": "The energy of the saddle less that of the path's start.", "eV": {"r²SCAN+rVV10": 0.19, "HSE06-D3(BJ)": 0.32, "rev-vdW-DF2": 0.27, "RPBE": 0.52, "ωB97M-V": 0.18}, "agreement": "The slab's 4 methods with dispersion span 0.14 eV, or 74% of r²SCAN+rVV10's value.", "zero_point_term_to_add_eV": {"r²SCAN+rVV10": 0.0}}, {"quantity": "saddle's energy from the gas, for a later part of the step", "definition": "The energy of the saddle less that of the reactants apart. It's negative where the saddle lies below the gas's level.", "eV": {"r²SCAN+rVV10": -1.54, "HSE06-D3(BJ)": -1.5, "rev-vdW-DF2": -1.17, "RPBE": 0.19, "ωB97M-V": -1.58}, "agreement": "The slab's 4 methods with dispersion agree on the sign, and span 0.41 eV, or 27% of r²SCAN+rVV10's value. RPBE, without dispersion, has the opposite sign to r²SCAN+rVV10."}, {"quantity": "reverse barrier, for a part of the step", "definition": "The energy of the saddle less that of the path's end.", "eV": {"r²SCAN+rVV10": 0.36, "HSE06-D3(BJ)": 0.32, "rev-vdW-DF2": 0.33, "RPBE": 0.19, "ωB97M-V": 0.36}, "agreement": "The slab's 4 methods with dispersion span 0.04 eV, or 11% of r²SCAN+rVV10's value.", "zero_point_term_to_add_eV": {"r²SCAN+rVV10": -0.02}}, {"quantity": "largest rise", "definition": "Each method's own largest rise from one state to a later one, between the reactants and the products, among the states that it calculated. In r²SCAN+rVV10 it's from the path's end to the products apart.", "eV": {"r²SCAN+rVV10": 2.07, "HSE06-D3(BJ)": 2.15, "rev-vdW-DF2": 1.84, "RPBE": 1.28, "ωB97M-V": 2.14}, "agreement": "The slab's 4 methods with dispersion span 0.31 eV, or 15% of r²SCAN+rVV10's value."}, {"quantity": "reaction energy", "definition": "The energy of the products apart less that of the reactants apart. It's negative where the step releases energy. The surface after was relaxed from this path's end, and may not be in its lowest form.", "eV": {"r²SCAN+rVV10": 0.18, "HSE06-D3(BJ)": 0.33, "rev-vdW-DF2": 0.35, "RPBE": 0.95, "ωB97M-V": 0.21}, "agreement": "The slab's 4 methods with dispersion agree on the sign, and span 0.17 eV, or 94% of r²SCAN+rVV10's value. RPBE, without dispersion, has the same sign as r²SCAN+rVV10."}, {"quantity": "reaction energy before anything leaves", "definition": "The energy of the path's end less that of the reactants apart.", "eV": {"r²SCAN+rVV10": -1.89, "HSE06-D3(BJ)": -1.82, "rev-vdW-DF2": -1.49, "RPBE": 0.0, "ωB97M-V": -1.94}, "agreement": "The slab's 4 methods with dispersion agree on the sign, and span 0.45 eV, or 24% of r²SCAN+rVV10's value."}, {"quantity": "desorption energy of what leaves", "definition": "The energy of the products apart less that of the path's end. It includes the surface's relaxation afterwards, and no barrier to it was searched for.", "eV": {"r²SCAN+rVV10": 2.07, "HSE06-D3(BJ)": 2.15, "rev-vdW-DF2": 1.84, "RPBE": 0.95, "ωB97M-V": 2.14}, "agreement": "The slab's 4 methods with dispersion agree on the sign, and span 0.31 eV, or 15% of r²SCAN+rVV10's value. RPBE, without dispersion, has the same sign as r²SCAN+rVV10."}, {"quantity": "reaction energy once the surface has settled", "definition": "The same equation's energy, with the surface after in the lowest form that a separate search found for the ligand on that atom. It was relaxed by DFT, at a cutoff of 570 eV throughout, and no path to it was calculated. This record's doubts don't cover that form.", "eV": {"r²SCAN+rVV10": -1.11, "rev-vdW-DF2": -0.99, "RPBE": -0.72, "HSE06-D3(BJ)": -1.16, "ωB97M-V": -1.14}, "agreement": "The slab's 4 methods with dispersion agree on the sign, and span 0.17 eV, or 15% of r²SCAN+rVV10's value. RPBE, without dispersion, has the same sign as r²SCAN+rVV10."}], "notes": ["The potential also found a route to the products apart with no saddle, whose top it puts at -1.3 eV, so the gas may be able to leave without crossing this one.", "The bond Sn121–F115 is already made at the path's start, so the reagent is chemically bound there, and any barrier to that bond's forming is unknown.", "No rate is given, since the barrier or the vibrations that were calculated don't support one."], "states": {"about": "All of these are r²SCAN+rVV10's, unless a key names another method. An atom's number is its place in the cell, and a bonded neighbour is any atom within about 1.3 times the sum of the covalent radii, which at a saddle can be a mere contact. Energies count from the surface before the step, with any arriving gas far away. An imaginary wavenumber is from DFT's curvature along a direction that the optimiser's model gave, so its size is a lower limit. Stiff vibrations are the harmonic ones above 1300 cm⁻¹, of the atoms around the reacting bonds alone. A slab's gap and edges are those of the whole thin slab at its k-points, surface states and underside included, so they aren't the material's own. Where a molecule has no bound empty level, its LUMO is a state of its box. The dipole is the whole cell's, and is positive where its positive end is on top.", "in_order": [{"state": "the surface before the step", "is": "a minimum", "bonded_neighbours_Å": {"Sc23": "F70 1.92, F97 1.98, F98 1.99, F99 1.99, F92 1.99", "F115": "Sc30 1.83"}, "bader_charges_e": {"Sc23": 2.27, "F115": -0.69}, "gap_eV": {"r²SCAN+rVV10": 5.96, "HSE06-D3(BJ)": 7.66}, "band_edges_from_the_vacuum_eV": {"r²SCAN+rVV10": {"highest_filled": -10.08, "lowest_empty": -4.12}, "HSE06-D3(BJ)": {"highest_filled": -11.18, "lowest_empty": -3.52}}, "dipole_e_Å": 0.01}, {"state": "the arriving gas", "is": "a molecule of SnC₁₀H₁₄O₄", "lengths_Å": {"Sn121–O136": 2.26, "Sn121–O142": 2.15}, "stiff_vibrations_per_cm": [1401, 1563], "bonded_neighbours_Å": {"Sn121": "O128 2.15, O142 2.15, O122 2.26, O136 2.26", "O136": "C137 1.26, Sn121 2.26", "O142": "C140 1.28, Sn121 2.15"}, "bader_charges_e": {"Sn121": 1.45, "O136": -1.24, "O142": -1.25}, "homo_lumo_gap_eV": {"r²SCAN+rVV10": 3.75, "HSE06-D3(BJ)": 4.62}}, {"state": "the path's start", "is": "a minimum", "energy_eV": -1.73, "lengths_Å": {"O136–Sc23": 1.97, "Sn121–F115": 2.15, "Sn121–O136": 4.57, "Sn121–O142": 2.35}, "stiff_vibrations_per_cm": [1396, 1539], "bonded_neighbours_Å": {"Sc23": "O136 1.97, F97 2.04, F99 2.04, F98 2.05, F92 2.06, F70 2.07", "F115": "Sc30 1.95, Sn121 2.15", "Sn121": "O128 2.10, O122 2.22, O142 2.35, F115 2.15", "O136": "C137 1.29, Sc23 1.97", "O142": "C140 1.27, Sn121 2.35"}, "bader_charges_e": {"Sc23": 2.26, "F115": -0.76, "Sn121": 1.49, "O136": -1.26, "O142": -1.25, "sum over the atoms from the gas": 0.14}, "gap_eV": {"r²SCAN+rVV10": 2.75, "HSE06-D3(BJ)": 3.84}, "dipole_e_Å": 1.1}, {"state": "the saddle", "is": "a saddle", "energy_eV": -1.54, "lengths_Å": {"O136–Sc23": 2.03, "Sn121–F115": 2.12, "Sn121–O136": 4.71, "Sn121–O142": 2.54}, "angles_deg": {"Sn121–O136–Sc23": 87, "O136–Sn121–F115": 64, "O142–Sn121–F115": 77}, "imaginary_wavenumber_per_cm": 42, "stiff_vibrations_per_cm": [1386, 1534], "bonded_neighbours_Å": {"Sc23": "O136 2.03, F99 2.05, F92 2.05, F98 2.06, F97 2.08, F70 2.09", "F115": "Sc30 1.96, Sn121 2.12", "Sn121": "O128 2.10, O122 2.19, O142 2.54, F115 2.12", "O136": "C137 1.28, Sc23 2.03", "O142": "C140 1.27, Sn121 2.54"}, "bader_charges_e": {"Sc23": 2.27, "F115": -0.76, "Sn121": 1.49, "O136": -1.26, "O142": -1.24}, "gap_eV": {"r²SCAN+rVV10": 3.01, "HSE06-D3(BJ)": 4.09}, "dipole_e_Å": 1.25}, {"state": "the path's end", "is": "a minimum", "energy_eV": -1.89, "lengths_Å": {"O136–Sc23": 2.27, "Sn121–F115": 2.08, "Sn121–O136": 5.78, "Sn121–O142": 3.68}, "stiff_vibrations_per_cm": [1380, 1542], "bonded_neighbours_Å": {"Sc23": "F97 2.05, F98 2.06, F70 2.07, F92 2.10, F99 2.14, O142 2.11, O136 2.27", "F115": "Sc30 2.01, Sn121 2.08", "Sn121": "F115 2.08, O128 2.09, O122 2.10", "O136": "C137 1.29, Sc23 2.27, Sc22 2.33", "O142": "C140 1.27, Sc23 2.11"}, "bader_charges_e": {"Sc23": 2.27, "F115": -0.77, "Sn121": 1.49, "O136": -1.26, "O142": -1.25}, "gap_eV": {"r²SCAN+rVV10": 3.06, "HSE06-D3(BJ)": 3.87}, "dipole_e_Å": 1.8, "other_bonds_since_the_reactants": "Sc22–O136 and Sc23–O142 formed"}, {"state": "the surface after the step", "is": "a minimum", "lengths_Å": {"O136–Sc23": 2.23}, "stiff_vibrations_per_cm": [1362, 1531], "bonded_neighbours_Å": {"Sc23": "F97 2.04, F98 2.05, F70 2.09, F99 2.14, F92 2.18, O142 2.06, O136 2.23", "O136": "C137 1.29, Sc23 2.23, Sc22 2.33", "O142": "C140 1.28, Sc23 2.06"}, "bader_charges_e": {"Sc23": 2.26, "O136": -1.27, "O142": -1.25}, "gap_eV": {"r²SCAN+rVV10": 3.22, "HSE06-D3(BJ)": 4.3}, "band_edges_from_the_vacuum_eV": {"r²SCAN+rVV10": {"highest_filled": -6.39, "lowest_empty": -3.17}, "HSE06-D3(BJ)": {"highest_filled": -6.86, "lowest_empty": -2.56}}, "dipole_e_Å": 0.97, "other_bonds_since_the_reactants": "Sc22–O136 and Sc23–O142 formed"}, {"state": "the leaving gas", "is": "a molecule of SnC₅H₇O₂F", "lengths_Å": {"Sn121–F115": 1.96}, "bonded_neighbours_Å": {"F115": "Sn121 1.96", "Sn121": "F115 1.96, O122 2.13, O128 2.13"}, "bader_charges_e": {"F115": -0.76, "Sn121": 1.44}, "homo_lumo_gap_eV": {"r²SCAN+rVV10": 3.84, "HSE06-D3(BJ)": 4.66}}]}, "structures": {"about": "Positions in Å of the reacting groups and the atoms that hold them, with the vacuum along +z. The minima and saddles are r²SCAN+rVV10's. The slab is periodic in its plane, so two bonded atoms may be printed a cell apart.", "the path's start": "Sc22 10.17 5.06 16.35; Sc23 8.95 1.28 16.11; Sc30 12.73 -0.02 16.23; F70 8.80 1.29 14.05; F92 10.88 0.61 15.90; F97 9.59 3.20 15.89; F98 7.00 1.92 16.20; F99 8.27 -0.64 16.06; F115 12.72 -0.02 18.18; Sn121 12.42 -1.11 20.00; O122 14.37 -0.12 20.40; C123 14.60 1.12 20.58; C124 16.04 1.51 20.66; C125 13.61 2.10 20.70; C126 12.24 1.86 20.79; C127 11.29 3.01 20.92; O128 11.68 0.70 20.76; H129 16.18 2.49 21.12; H130 16.46 1.56 19.65; H131 16.59 0.75 21.21; H132 13.93 3.13 20.80; H133 10.87 3.23 19.93; H134 11.77 3.91 21.29; H135 10.45 2.72 21.57; O136 9.12 1.38 18.06; C137 8.52 1.34 19.21; C138 7.81 2.59 19.61; C139 8.50 0.22 20.02; C140 9.31 -0.93 19.87; C141 9.07 -2.08 20.81; O142 10.27 -1.02 19.06; H143 8.45 3.45 19.41; H144 7.53 2.57 20.66; H145 6.91 2.71 19.01; H146 7.85 0.26 20.88; H147 9.97 -2.28 21.40; H148 8.87 -2.97 20.20; H149 8.23 -1.92 21.48", "the saddle": "Sc22 10.19 4.99 16.30; Sc23 8.97 1.31 16.17; Sc30 12.72 -0.04 16.16; F70 8.81 1.22 14.09; F92 10.86 0.55 15.88; F97 9.80 3.14 15.64; F98 6.99 1.86 16.06; F99 8.24 -0.61 16.12; F115 12.48 0.20 18.09; Sn121 11.73 -0.80 19.80; O122 13.72 -0.15 20.43; C123 14.13 1.06 20.53; C124 15.61 1.26 20.52; C125 13.28 2.17 20.61; C126 11.89 2.13 20.67; C127 11.11 3.39 20.84; O128 11.18 1.07 20.58; H129 15.91 2.19 21.00; H130 15.96 1.30 19.49; H131 16.10 0.41 21.00; H132 13.75 3.14 20.71; H133 10.72 3.69 19.86; H134 11.72 4.21 21.23; H135 10.26 3.21 21.49; O136 8.88 2.42 17.87; C137 8.12 2.32 18.90; C138 7.53 3.60 19.40; C139 7.89 1.12 19.56; C140 8.70 -0.02 19.41; C141 8.52 -1.10 20.45; O142 9.62 -0.14 18.55; H143 8.35 4.28 19.66; H144 6.86 3.46 20.24; H145 6.98 4.08 18.58; H146 7.17 1.12 20.37; H147 9.06 -0.82 21.36; H148 8.88 -2.06 20.08; H149 7.47 -1.20 20.71", "the path's end": "Sc22 10.14 4.85 16.34; Sc23 9.00 1.42 16.11; Sc30 12.71 -0.10 16.16; F70 8.75 1.33 14.05; F92 10.85 0.44 15.88; F97 10.20 2.97 15.51; F98 6.97 1.78 16.14; F99 8.30 -0.60 15.93; F115 12.54 0.12 18.15; Sn121 12.07 -0.59 20.05; O122 14.03 0.05 20.49; C123 14.45 1.26 20.48; C124 15.93 1.42 20.47; C125 13.63 2.40 20.47; C126 12.24 2.41 20.54; C127 11.51 3.70 20.65; O128 11.49 1.36 20.52; H129 16.24 2.40 20.84; H130 16.30 1.33 19.45; H131 16.39 0.62 21.06; H132 14.13 3.35 20.48; H133 11.13 4.00 19.66; H134 12.15 4.51 21.01; H135 10.64 3.58 21.30; O136 8.74 3.29 17.36; C137 8.13 3.36 18.50; C138 7.54 4.67 18.91; C139 7.98 2.26 19.33; C140 8.58 1.01 19.11; C141 8.45 -0.04 20.18; O142 9.25 0.71 18.08; H143 8.17 5.50 18.61; H144 7.39 4.71 19.99; H145 6.55 4.74 18.45; H146 7.42 2.39 20.24; H147 9.08 0.23 21.03; H148 8.72 -1.02 19.78; H149 7.42 -0.09 20.54"}, "notes_on_the_results": {"doubts": ["Off the path, the search met a minimum at -1.95 eV in r²SCAN+rVV10, in which bonds have already changed (Sn121–O136 parted). So there may be an easier way, and no value counts from it.", "At the path's start Sn121–O136 parted already. No saddle was located for that, and one may lie higher.", "This path leaves the surface 1.29 eV above its lowest form, so its reaction energy, and any rise to its products, overstate what the exchange has to cost."]}, "run_times": ["search for a molecule's low forms with the learned potential OrbMol-v2, 2 runs (16 to 29 atoms): 108 to 932 s each on 8 vCPUs (AMD EPYC).", "search for the step's paths with the learned potential PET-MAD and D3(BJ), 2 runs (149 atoms): 12,445 to 13,859 s each on 16 vCPUs (AMD EPYC).", "r²SCAN+rVV10 relaxation, with the learned potential PET-MAD choosing the steps, 16 runs (120 to 149 atoms): 62 to 501 s each on 16 vCPUs (AMD EPYC, AMD EPYC 9755, Intel Xeon, Intel Xeon 6975P-C).", "r²SCAN+rVV10 single point, with a search for lower electronic states, 19 runs (120 to 149 atoms): 87 to 638 s each on 16 vCPUs (AMD EPYC, AMD EPYC 9755, Intel Xeon, Intel Xeon 6975P-C).", "r²SCAN+rVV10 relaxation of a molecule in the DFT code, with the learned potential PET-MAD choosing the steps, 2 runs (29 atoms): 73 to 370 s each on 16 vCPUs (AMD EPYC).", "r²SCAN+rVV10 single point of a molecule in the DFT code, with a search for lower electronic states, 2 runs (29 atoms): 47 s each on 16 vCPUs (AMD EPYC).", "r²SCAN+rVV10 search for saddles and their ends in the DFT code, with the learned potential PET-MAD choosing the steps, 4 runs (149 atoms): 3,397 to 26,598 s each on 16 vCPUs (Intel Xeon).", "search for the lowest product with the learned potential PET-MAD and D3(BJ) (149 atoms): 443 s on 16 vCPUs (Intel Xeon).", "r²SCAN+rVV10 relaxation of a molecule in the DFT code, with the learned potential PET-MAD choosing the steps, 3 runs (16 atoms): 56 to 75 s each on 8 vCPUs (AMD EPYC, AMD EPYC 9755).", "r²SCAN+rVV10 single point of a molecule in the DFT code, with a search for lower electronic states, 4 runs (16 atoms): 53 to 60 s each on 8 vCPUs (AMD EPYC, AMD EPYC 9755).", "rev-vdW-DF2 single point of a molecule in the DFT code, with a search for lower electronic states, 2 runs (29 atoms): 32 to 41 s each on 16 vCPUs (AMD EPYC).", "RPBE single point of a molecule in the DFT code, with a search for lower electronic states, 2 runs (29 atoms): 17 to 22 s each on 16 vCPUs (AMD EPYC, Intel Xeon).", "HSE06-D3(BJ) single point of a molecule in the DFT code, with a search for lower electronic states, 4 runs (16 to 29 atoms): 10 to 19 s each on one H200.", "ωB97M-V single point of a molecule in the DFT code, with a search for lower electronic states, 2 runs (16 to 29 atoms): 19 to 26 s each on one H100.", "rev-vdW-DF2 single point of a molecule in the DFT code, with a search for lower electronic states, 2 runs (16 atoms): 34 to 44 s each on 8 vCPUs (AMD EPYC).", "RPBE single point of a molecule in the DFT code, with a search for lower electronic states, 2 runs (16 atoms): 20 to 27 s each on 8 vCPUs (AMD EPYC).", "rev-vdW-DF2 single point, with a search for lower electronic states, 5 runs (120 to 149 atoms): 55 to 226 s each on 16 vCPUs (AMD EPYC, AMD EPYC 9755, Intel Xeon).", "RPBE single point, with a search for lower electronic states, 5 runs (120 to 149 atoms): 38 to 183 s each on 16 vCPUs (AMD EPYC, AMD EPYC 9755, Intel Xeon).", "HSE06-D3(BJ) single point, with a search for lower electronic states, 2 runs (120 to 133 atoms): 1,057 to 1,115 s each on 16 vCPUs (Intel Xeon).", "ωB97M-V single point, with a search for lower electronic states (120 atoms): 3,091 s on 16 vCPUs (Intel Xeon).", "HSE06-D3(BJ) single point, with a search for lower electronic states, 3 runs (120 to 149 atoms): 21 to 26 s each on one H100.", "ωB97M-V single point, with a search for lower electronic states, 2 runs (133 to 149 atoms): 56 to 65 s each on one H100.", "r²SCAN+rVV10 force constants by finite differences in the DFT code, 9 runs (29 to 149 atoms): 400 to 2,300 s each on 16 vCPUs (AMD EPYC, AMD EPYC 9755, Intel Xeon, Intel Xeon 6975P-C).", "r²SCAN+rVV10 force constants by finite differences in the DFT code (16 atoms): 155 s on 8 vCPUs (AMD EPYC).", "rev-vdW-DF2 single points on 4 structures in the DFT code, with a search for lower electronic states (149 atoms): 833 s on 16 vCPUs (Intel Xeon).", "RPBE single points on 4 structures in the DFT code, with a search for lower electronic states (149 atoms): 198 s on 16 vCPUs (AMD EPYC).", "HSE06-D3(BJ) single points on 4 structures in the DFT code, with a search for lower electronic states (149 atoms): 86 s on one H100.", "ωB97M-V single points on 4 structures in the DFT code, with a search for lower electronic states (149 atoms): 235 s on one H100.", "search for bound states with the learned potential PET-MAD and D3(BJ) (149 atoms): 606 s on 16 vCPUs (Intel Xeon).", "ωB97M-V single point, with a search for lower electronic states (120 atoms): 54 s on one H200.", "search for low forms with the learned potential PET-MAD and D3(BJ) (133 atoms): 1,937 s on 16 vCPUs (AMD EPYC).", "a run of the DFT code that needed more memory (133 atoms): 1,104 s on 16 vCPUs (AMD EPYC).", "ωB97M-V single point, with a search for lower electronic states (133 atoms): 2,993 s on 32 vCPUs (AMD EPYC 9755).", "r²SCAN+rVV10 relaxation of a molecule in the DFT code, with the learned potential OrbMol-v2 choosing the steps, 2 runs (16 to 29 atoms): 28 to 823 s each on 16 vCPUs (AMD EPYC).", "ωB97M-V single point of a molecule in the DFT code, with a search for lower electronic states, 2 runs (16 to 29 atoms): 23 to 29 s each on one H200."]}